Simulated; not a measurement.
{"formula": "Cs2GeCl6", "space_group": "Fm-3m", "property": "point defect", "of": {"defect": "interstitial H"}, "method": {"name": "r²SCAN+rVV10 supercell at one k-point, searched from several starting structures in PBEsol, corrected for its size, and set against HSE06's band edges", "program": "VASP 6.6.1, with our DFT code for the band edges and the permittivity, and pydefect 0.10.1 for the correction"}, "notes": ["Charges from +1 to −1 were calculated, in a supercell of 54 atoms whose images lie 12.4 Å apart. There, at one mean-value k-point, away from Γ, VASP relaxed ten defect structures with PBEsol, and then, with r²SCAN+rVV10, the best at each charge that the defect held. A relaxation stops, often at its first step in the second functional, once it is predicted to gain under 4 meV more in the first or 8 meV in the second, and that gain is counted. One that runs out of steps may have up to 50 meV left. The size correction (after Kumagai and Oba) uses a static permittivity of 5.0.", "The remaining notes are on the crystal's structure and ground state.", "The gap of a halide in r²SCAN+rVV10 is typically 25 to 35% too narrow, by our tests."], "structure": {"cell": {"a": 10.147}, "sites": [["Cs", "8c", 0.25, 0.25, 0.25], ["Ge", "4a", 0, 0, 0], ["Cl", "24e", 0.2281, 0, 0]], "relaxed_in": "r²SCAN+rVV10", "starting_structure": "a measured one from the Crystallography Open Database"}, "values": {"host_band_gap_eV": 3.46, "stable_charges": [1, 0, -1], "transition_levels": [{"charges": "+1/0", "above_valence_band_eV": 2.65, "below_conduction_band_eV": 0.81}, {"charges": "0/-1", "above_valence_band_eV": 3.11, "below_conduction_band_eV": 0.35}], "formation_energy_with_fermi_level_at_valence_band_top_eV": {"+1": -1.16, "0": 1.49, "-1": 4.6}, "formation_energy_with_fermi_level_in_mid_gap_eV": 0.57, "growth_for_these_energies": {"favours_the_defect": "most", "chemical_potentials_from_elements_at_0_K_eV": {"H": -0.71}, "in_equilibrium_with": ["H₂ gas at 1000 K and 1 bar"]}, "unpaired_electrons": {"+1": 0, "0": 1, "-1": 0}, "capture_of_a_carrier": {"charge_before": 0, "captures": "hole", "zero_phonon_line_eV": 2.65, "relaxation_energy_eV": 1.08, "mean_phonon_energy_meV": 40, "huang_rhys_factor": 26.8, "classical_barrier_to_nonradiative_capture_eV": 0.58, "emission_peak_if_radiative_eV": 1.58, "emission_width_at_300_K_eV": 0.61}}, "ground_state": {"method": "r²SCAN+rVV10", "program": "our DFT code", "energy_above_hull_meV_per_atom": 0, "magnetic_order": "none"}, "notes_on_the_results": {"notes": ["Aligned by the mean electrostatic potential, HSE06's valence-band top lies 0.61 eV below r²SCAN+rVV10's, and its conduction-band bottom 0.34 eV above r²SCAN+rVV10's, whose gap is 2.52 eV with the supercell's settings. Unless it is said below, a deep level stays put while those edges move, so its depth changes by that edge's shift.", "At a charge of +1, it has 1 Cl at 1.32 Å. At a charge of 0, with one unpaired electron and 49% of the atoms' spin on one Ge and one Cl, it has 1 Cl at 1.32 Å. At a charge of −1, it has 2 Cl at 1.55 to 1.60 Å.", "At a charge of 0 the defect can capture a hole from the valence-band top, which frees 2.65 eV. The atoms then move, by 4.2 amu^½ Å in mass-weighted distance, and give 1.08 eV to phonons, so the emission peaks at 1.58 eV. Of that relaxation, 0.21 eV is the correction for the cell's size, mostly for the ions' polarisation beyond it. The motion and its forces are only those within the cell. By the forces that set off that motion, the phonons' mean energy is 40 meV, and so the Huang–Rhys factor is 27. That makes the band 0.49 eV wide at half its height in the cold, and 0.61 eV at 300 K. The two states' parabolas cross 0.58 eV up, which is the classical barrier to capture without light. Any error in HSE06's gap passes into these energies. Stiff modes rule the phonons' mean energy, so the Huang–Rhys factor is a lower bound. The hole is taken from its band's edge, though by this method it first traps itself in this crystal, by 0.66 eV, which would lower the zero-phonon line by as much. In our tests in GaN, this method's emission peaks were 0.15 to 0.9 eV too low.", "H₂ is taken as no richer than at 1000 K and 1 bar, and all else is at 0 K. Steam and hydrogen's other gaseous compounds are counted only as solids at 0 K, so in a crystal that hydrogen reduces easily the true formation energy is higher. With the Fermi level less than 1.16 eV above the valence-band top its energy is below zero, so it would form until it had pushed the Fermi level back.", "By this method, the last electron at a charge of −1 is bound hardly more deeply, if at all, than one that traps itself in the perfect crystal, which gains 0.39 eV with its self-interaction avoided. So it may belong or pass to the host, and that charge may not be stable. Only its likeliest places were calculated, so a lower one may have been missed. Only the nearest neighbours are listed, so longer bonds may be left out. HSE06 often makes so wide a gap too narrow, by a few tenths of an eV or, in the widest, by over 2 eV, so levels may lie further from one edge or both than is given, and one just inside the true gap may be missed. The edges' error also passes into the formation energies of charged states, and of those with a shallow or localised carrier."], "on_the_method": {"known_error": "This sort of defect wasn't checked systematically, but donors' levels deeper than 0.1 eV were 0.4 eV from measured ones on average, and anion vacancies' 0.6 eV; formation energies were 0.5 eV off for Schottky and Frenkel pairs, nearly all in halides, and a like calculation of neutral oxygen vacancies was 0.8 eV off."}}, "run_times": {"this_property": ["Our DFT code, r²SCAN single point, 2 runs (9 atoms): 6 s (4×4×4 k-mesh) and 7 s (6×6×6 k-mesh) on 4 vCPUs (AMD EPYC).", "Our DFT code, r²SCAN single point with band energies, 2 runs (9 atoms, 4×4×4 k-mesh): 6 s (bands at 20 k-points) and 6 s (bands at 2 k-points) on 4 vCPUs (AMD EPYC).", "Our DFT code, HSE06 single point (9 atoms, 4×4×4 k-mesh): 11 s on 16 vCPUs (AMD EPYC).", "Our DFT code, r²SCAN single point with band energies (9 atoms, 4×4×4 k-mesh, bands at 4 k-points): 7 s on 4 vCPUs (Intel Xeon).", "Our DFT code, r²SCAN DFPT Γ-point phonons, permittivity and Born charges with their ground state (9 atoms, 4×4×4 k-mesh, further k-points of its own for the field's response): 11 s on 16 vCPUs (AMD EPYC).", "pydefect, finite-size charge corrections, 12 runs: 1 to 3 s each on 4 vCPUs (AMD EPYC), summing to 26 s.", "Its runs, timed or not, include those on the perfect crystal, and any on an element, but not those behind its hull of competing phases."]}}